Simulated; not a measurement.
{"formula": "TaGe2", "space_group": "P6_422", "property": "surface energy and work function", "of": {"face": "(1 0 -1 0)", "terminations": ["Ta, with 2 Ge at 0.70 Å beneath it as cut", "2 Ge, with Ge at 0.70 Å beneath it as cut"]}, "method": {"name": "r²SCAN on a slab", "program": "dft", "known_error": "In our r²SCAN tests, work functions were 0.2 eV too low on average and up to 0.7 (37 faces of 16 crystals), and five elements' mean surface energies within 21% of measurement; compounds' are untested."}, "notes": ["The surface stress is rough: in our test on one face of a metal, it went from 0.8 to 1.9 N/m with the mesh and the thickness.", "The cut breaks 26.8 Ta–Ge (2.67 to 2.90 Å), 20.9 Ge–Ge (2.65 to 2.90 Å) and 6.0 Ta–Ta (3.35 Å) bonds per nm², for the two new faces together.", "The slab's two sides differ, so its energy and stress are their means, and any pair of numbers is in the order of the terminations.", "The slab is bare and stoichiometric. A learned potential (PET-OMat) chose its cut and starting positions, from which r²SCAN relaxed it, with its middle held. A reconstruction may have been missed, and no other thickness was tried.", "The values leave out spin–orbit coupling."], "values": {"mean_surface_energy_J_per_m2": 1.66, "work_function_eV": [3.94, 4.68], "mean_tensile_surface_stress_averaged_over_directions_N_per_m": 1.7, "outer_atoms_move_out_from_slab_middle_A": [{"Ta": -0.41}, {"Ge": -0.04}]}, "structure": {"cell": {"a": 4.97, "c": 6.744}, "sites": [["Ta", "3c", 0.5, 0, 0], ["Ge", "6i", 0.1636, 0.3272, 0]], "relaxed_in": "r²SCAN", "starting_structure": "a calculated one from the Alexandria database", "slab": {"atoms": 27, "thickness_A": 12.9, "surface_cell": {"a": 4.97, "b": 6.74, "gamma": 90.0}}}, "ground_state": {"method": "r²SCAN", "program": "dft", "energy_above_hull_meV_per_atom": 26, "magnetic_order": "none"}, "notes_on_the_results": {"notes": ["Another cut of this face gives 1.63 J/m²."]}, "run_times": {"this_property": ["The learned potential PET-OMat, first guess at the structure, which DFT may not use (9 atoms): 6 s on 4 vCPUs (AMD EPYC).", "The learned potential PET-OMat, screening and relaxations of candidate slabs, 3 runs (at most 112 atoms): from 23 s (1 face) to 3.2 min (14 faces) on 16 vCPUs (AMD EPYC), summing to 4.2 min.", "r²SCAN relaxation in a fixed cell, 4 runs (cell with vacuum): from 25 s (18 atoms, 64 k-points, 6 steps) to 97 s (54 atoms, 24 k-points, 7 steps) on 16 vCPUs (AMD EPYC), summing to 4.6 min.", "r²SCAN single point, 5 runs: from 25 s (18 atoms, 121 k-points, cell with vacuum) to 99 s (54 atoms, 55 k-points, cell with vacuum) on 16 vCPUs (AMD EPYC), summing to 5.0 min.", "r²SCAN single point, 3 runs (9 atoms): from 26 s (1,210 k-points) to 1.9 min (1,584 k-points) on 4 vCPUs (AMD EPYC), summing to 3.9 min.", "Together these used 4.0 vCPU-hours.", "These runs were for 4 cuts of its faces together."]}}